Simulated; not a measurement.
{"formula": "BaRh4P2", "space_group": "P4_2/mnm", "property": "optical response and colour of a metal", "method": {"name": "r²SCAN", "program": "dft", "known_error": "In our tests on 21 metals, its reflectance near 633 nm missed the measured one by 4 percentage points in the median, but by 19 to 28 in copper, TiN and AuAl₂, and in an earlier test by 38 in VN."}, "notes": ["The spectrum is that of independent particles, without local fields or spin–orbit coupling. The free electrons' damping isn't calculated, but taken as 0.1 eV. The transitions between bands are smeared by 0.1 eV, and their lifetimes, which would smooth peaks and dips, are left out.", "A reflectance is a flat surface's at normal incidence, and the colour is that of its mirror reflection in daylight. They and ε are means over polarisations. The film is free-standing and has that mean ε, and the sunlight is AM1.5G. The sphere is far smaller than the wavelength, and a value for a range is a mean over photon energy.", "The lowest plasmon is taken as the first energy at which ε₁ rises through zero with an ε₂ under 2, or under 5 if that zero is sharp. The strongest peak of energy loss can lie far higher. Over 8 eV ε₁ often grazes zero, so the plasmon can be many eV wide, and another zero could have counted. Its energy hasn't been tested against measurement."], "values": {"unscreened_plasma_energy_of_free_electrons_eV": 3.93, "least_unscreened_plasma_energy_over_polarisations_eV": 2.76, "polarisation_of_plasmon_and_onset": "along c", "lowest_plasmon_eV": 22.45, "interband_onset_eV": null, "reflectance_percent": {"450 nm": 56, "550 nm": 61, "633 nm": 62, "650 nm": 63}, "permittivity_at_633_nm": {"ε1": -6.4, "ε2": 24}, "interband_ε2": {"0.5 eV": 50, "0.75 eV": 33, "1 eV": 30, "1.25 eV": 36, "1.5 eV": 35, "2 eV": 23, "3 eV": 11, "5 eV": 6.7}, "plasmonic_quality_−ε1/ε2_at_633_nm": 0.26, "colour_CIELAB": {"L*": 82, "a*": 0, "b*": 4, "C*": 4}, "sunlight_absorbed_by_an_opaque_piece_percent": 39, "daylight_through_a_10_nm_film_percent": 21, "width_of_hyperbolic_range_eV": 0.0, "absorption_of_a_small_sphere_in_water_um2_per_um3": {"400 to 700 nm": 17, "700 to 1350 nm": 3.7}, "mean_interband_ε2_from_800_to_2500_nm": 35}, "structure": {"cell": {"a": 7.922, "c": 3.645}, "sites": [["Ba", "2a", 0, 0, 0], ["Rh", "8i", 0.1636, 0.583, 0], ["P", "4f", 0.2682, 0.2682, 0]], "relaxed_in": "r²SCAN", "starting_structure": "a guess, made by putting other elements into a known structure and scaling its cell"}, "ground_state": {"method": "r²SCAN", "program": "dft", "energy_above_hull_meV_per_atom": 177, "magnetic_order": "none"}, "notes_on_the_results": {"notes": ["The free electrons' plasma energy is 3.93 eV (2.8 across c and 5.6 along c). The plasmon is given for light polarised along c, where the crystal conducts best. That polarisation's ε₁ first rises through zero at 4.25 eV, but with an ε₂ of 5.8 that is too damped to count as a plasmon. The lowest zero that is sharp, or has little loss, is the plasmon at 22.45 eV.", "Up to 8 eV, the mean ε₂ of the transitions between bands has a local peak of 39 at 1.4 eV. For light polarised along c, the ε₂ of the transitions between bands is already over 1 at 0.3 eV, the lowest energy that is looked at, so no onset is given. A clear window, in which it stays under 1 just above the plasmon, is looked for only where the plasmon lies under 5 eV.", "At 633 nm, depending on the polarisation, it reflects 61% across c and 65% along c, a contrast of 4 points.", "The absorption of a small sphere of it in water has no strong, clear peak between 0.5 and 5 eV, but rises to 50 μm² per μm³ by 5 eV. The sphere's plasmon needs ε₁ near −3.5 and a small ε₂.", "From 0.58 eV to 1.69 eV, ε₁ is negative for one polarisation and positive for another, and that is the widest of several such stretches. But to count as hyperbolic it has to be larger in size than ε₂ in both, and no such range is 0.05 eV wide. Within that stretch it comes nearest at 0.97 eV, where ε is 17 + 31i across c and −19 + 34i along c."]}, "run_times": {"this_property": ["r²SCAN single point with independent-particle optics (14 atoms, 252 k-points, 63-point k-mesh for the optics, 211 bands, k·p interpolation between the k-points): 3.4 min on 4 vCPUs (Intel Xeon)."]}}